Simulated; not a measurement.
{"title": "Electromigration: the electrons' wind on dissolved Re as it jumps into a vacancy of Mo", "method": "Plane-wave PAW DFT, at 570 eV with a Fermi–Dirac smearing of 0.1 eV and no spin–orbit coupling, in a cell of 64 sites at the cold lattice. r²SCAN relaxed this named jump's ends, from shaken starts, and its path, by a nudged elastic band of five images, and searched its start and top for lower electronic states. Other routes through the crystal weren't searched here. On a spline through that band, and with no further relaxation, 9 images (half of them by symmetry) gave self-consistent Hamiltonians on 5×5×5 k-points, which the program projected on s, p and d orbitals on 2×2×2. The highest energy is that of a parabola through the top three. The wind is from our own script, and not from that program. It sets each Hamiltonian into the infinite crystal, solves for the scattered waves at the Fermi level (broadened by 0.06 eV) to all orders, fills them as a current would with one relaxation time for all, and sums their work on the atom and its yielding neighbours. Between images it interpolates the Hamiltonians by a cubic, and takes more points of that wherever the force peaks. PBEsol, RPBE and LAK take the same path, scaled to each one's own volume of the crystal, and start from the same spin state. This is a jump in the bulk, whereas atoms in a thin line mostly move along its boundaries and faces. LAK's energies aren't given.", "our tests": "From cells of 64 sites to ones of 108 or 125, r²SCAN's K changed by 1 to 11% for the own atoms of Al, Cu and Mo, by 9 µΩ·cm (over half of a value near zero) for Rh's, and by 40% for Ni in NiAl. From about 100 sites to twice as many, it changed by 7% for that jump and by 4% for one of Al in CuAl2. Twice as many images changed it by 2% or less for Mn in Cu and Nb in Al3Nb, by 3 and 12 µΩ·cm (17% and nearly all, of values near zero) for Ir in IrAl and Rh in RhSi, and by 6 to 48% for Co in Cu, Rh, Ir, W and Co2Si, whose electronic state seems to switch on the way. A band of 11 images changed it by at most 5% in five crooked jumps, and twice the broadening raised Mo's by 11%. On unrelaxed jumps in PBEsol, a rough second route through the program's own linear response gave the force at the top within about 15% in Cu and Al and 35% in Mo. The single relaxation time is untested, and matters most where electrons and holes nearly cancel.", "lab check": "This method missed its lab check. Against 14 firmly measured effective charges times resistivities, nearly all in noble or simple metals, the main method had the wrong sign in 1 (sodium, whose cold cell distorted), and erred by a factor of 1.7 on average, with a wrong sign counted as tenfold. Against 14 less certain ones it had the wrong sign in 4, and the factor was 3.3. In transition metals its sign was wrong in 3 of 4. Most measurements include the direct force, and laboratories differ severalfold. We found none for Ru, Mo, Rh, Ir, W or a compound.", "host": {"formula": "Mo", "structure": "bcc", "space group": "Im-3m (229)", "a, b and c in r²SCAN, Å": [3.151, 3.151, 3.151]}, "jump": {"sites": "from the Mo site to another", "length, Å": 2.73, "in units of a, b and c": [0.5, 0.5, 0.5]}, "result": {"about": "K is the current's work over the whole jump, divided by the jump's length, the charge e and the current density. It's negative where the atom is pushed along the electrons' flow, towards the anode, and K over the metal's resistivity is the wind's part of this jump's effective charge Z*. The field's direct force isn't in it. An element's measured Z* combines all the jumps that carry it through the crystal, and a solute's also has the flow of vacancies around it.", "the wind's coefficient K, in µΩ·cm, for a current along the jump": {"r²SCAN": 52, "PBEsol": 46, "RPBE": 51, "LAK": 58}, "K with the Fermi level 0.05 eV lower and higher, in r²SCAN": [52, 54], "direction": "As calculated, with the current along the jump, the wind pushes it against the electrons' flow in each method, and their range is 23% of their mean. K's real sign may be the opposite, since this method often had the wrong sign against the few, uncertain measurements in transition metals. This record's doubts may reach the sign too.", "the size of its mean force at 10 MA/cm², in r²SCAN, eV/µm": 0.052, "the highest energy over the start, with no current, eV": {"r²SCAN": 1.6, "PBEsol": 1.45, "RPBE": 1.39}, "rates": {"about": "The common logarithm of (kT/h) exp(−E/kT), per second, for this jump once the vacancy is there, with the highest energy as E. The prefactor is assumed, so it may be a power of ten or two off. In our tests, larger cells changed such barriers by up to 7%, or by up to about 2.5 powers of ten at 105 °C.", "105 °C": {"r²SCAN": -8.4, "PBEsol": -6.4, "RPBE": -5.6}, "400 °C": {"r²SCAN": 1.2, "PBEsol": 2.3, "RPBE": 2.7}}}, "along the path, in r²SCAN": {"the atom's progress along the jump at each image, Å": [-0.01, 0.32, 0.66, 1.02, 1.36, 1.71, 2.06, 2.4, 2.74], "energy at each image, eV": [0.0, 0.47, 1.24, 1.58, 1.6, 1.58, 1.24, 0.47, 0.0], "K in each stretch between images, µΩ·cm": [-33, 25, 83, 127, 127, 83, 25, -33], "its nearest atoms in r²SCAN, Å": {"at the start": ["2 Mo at 2.69", "1 Mo at 2.70", "1 Mo at 2.71", "3 Mo at 2.72", "3 Mo at 3.13", "3 Mo at 3.15"], "at the top": ["1 Mo at 2.64", "2 Mo at 2.65", "3 Mo at 2.66"]}, "the whole defect's resistivity, µΩ·cm per at.%": {"by our script, with Ziman's formula, along the jump": {"at the start": 7.31, "at the middle image": 11.5}, "at the start, as a mean over directions": {"by that formula": 7.2, "by the program's own solver, in r²SCAN": 5.31}}}, "doubts": ["Some of these results are doubtful; see the notes after them."], "series": ["The electrons' wind on dissolved Re in conductors for wiring", "The electrons' wind on atoms that jump 2.73 Å into a vacancy of Mo"], "structures, in r²SCAN": {"crystal": {"primitive vectors, Å": [[-1.5755, 1.5755, 1.5755], [1.5755, -1.5755, 1.5755], [1.5755, 1.5755, -1.5755]], "atoms, Å": ["Mo 0 0 0"], "supercell, in primitive vectors": [[4, 0, 0], [0, 4, 0], [0, 0, 4]]}, "the jump's two sites, Å": [[0.0, 0.0, 0.0], [1.5755, 1.5755, 1.5755]], "the atom and its nearest at the start, from its first site": ["Re -0.004 -0.004 -0.004", "Mo 1.568 1.568 -1.525", "Mo 1.569 -1.526 1.568", "Mo -1.526 1.569 1.568", "Mo -1.568 -1.568 -1.568", "Mo -1.57 -1.571 1.577", "Mo 1.577 -1.571 -1.57", "Mo -1.571 1.577 -1.571", "Mo 3.124 0.016 0.016", "Mo 0.015 3.125 0.016", "Mo 0.016 0.014 3.125", "Mo -3.151 -0.002 -0.002", "Mo -0.002 -3.152 -0.002", "Mo -0.001 -0.001 -3.151"], "the atom and its nearest at the top, from its first site": ["Re 0.689 0.69 0.69", "Mo -1.627 1.591 1.592", "Mo 1.591 1.593 -1.627", "Mo 1.592 -1.627 1.593", "Mo 3.161 -0.005 -0.005", "Mo -0.005 3.162 -0.006", "Mo -0.004 -0.006 3.161", "Mo -1.535 1.554 -1.534", "Mo 1.553 -1.535 -1.534", "Mo -1.535 -1.537 1.553", "Mo 0.031 3.108 3.107", "Mo 3.109 3.11 0.031", "Mo 3.11 0.029 3.109", "Mo -3.121 -0.003 -0.003", "Mo -0.002 -3.12 -0.002", "Mo -0.003 -0.002 -3.12", "Mo -1.583 -1.582 -1.584", "Mo 1.582 4.699 1.583", "Mo 1.584 1.582 4.7", "Mo 4.7 1.583 1.585", "Mo 3.165 3.164 3.166"]}, "notes_on_the_results": {"doubts": ["Our script's resistivity of the defect at rest is 35% above that of the program's own solver, so its models or its single relaxation time may not suit this case."]}, "run_times": ["r²SCAN relaxation of the perfect crystal (1 atoms): 5 s on 8 vCPUs (AMD EPYC).", "r²SCAN relaxations and nudged elastic band in the DFT code (63 atoms): 2,987 s on 16 vCPUs (AMD EPYC).", "r²SCAN single points along a jump, with their models in local orbitals, in the DFT code (63 atoms): 914 s on 16 vCPUs (Intel Xeon 6975P-C).", "PBEsol stresses of the perfect crystal, for its volume, in the DFT code (1 atoms): 10 s on 8 vCPUs (AMD EPYC).", "PBEsol single points along a jump, with their models in local orbitals, in the DFT code (63 atoms): 1,070 s on 16 vCPUs (Intel Xeon).", "RPBE stresses of the perfect crystal, for its volume, in the DFT code (1 atoms): 6 s on 8 vCPUs (AMD EPYC).", "RPBE single points along a jump, with their models in local orbitals, in the DFT code (63 atoms): 786 s on 16 vCPUs (Intel Xeon 6975P-C).", "LAK stresses of the perfect crystal, for its volume, in the DFT code (1 atoms): 7 s on 8 vCPUs (AMD EPYC).", "LAK single points along a jump, with their models in local orbitals, in the DFT code (63 atoms): 1,943 s on 16 vCPUs (Intel Xeon).", "r²SCAN residual resistivity in the DFT code (63 atoms): 145 s on 16 vCPUs (Intel Xeon 6975P-C)."]}